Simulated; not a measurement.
{"formula": "CuGePS", "space_group": "R3m", "property": "point defect", "of": {"defect": "Al on Ge's site"}, "method": {"name": "HSE06 supercell at one k-point, with the atoms held where r²SCAN left them after a search in PBEsol, and corrected for its size", "program": "VASP 6.6.1, with our DFT code for the band gap and the permittivities, and pydefect 0.10.1 for the correction", "known_error": "Only two deep acceptors' levels were checked, which were 0.06 and 0.13 eV deeper than measured; those tests had no host whose gap r²SCAN closes."}, "notes": ["A shallow level's depth isn't the hybrid's own, since the model takes its mass and permittivity from the study in r²SCAN.", "The remaining notes are on the crystal's structure and ground state.", "r²SCAN puts Cu's and Ag's filled d levels too high, so such a compound's gap is typically 0.6 to 1.1 eV too narrow, and can close."], "caution": "Some of these results are doubtful; see the notes after them.", "values": {"host_band_gap_eV": 0.64, "stable_charges": [0, -1], "transition_levels": [{"charges": "0/-1", "above_valence_band_eV": 0.05, "below_conduction_band_eV": 0.59, "kind": "shallow acceptor"}]}, "structure": {"cell": {"a": 3.747, "c": 18.463}, "sites": [["Cu", "3a", 0, 0, 0], ["Ge", "3a", 0, 0, 0.4928], ["P", "3a", 0, 0, 0.8798], ["S", "3a", 0, 0, 0.3731]], "relaxed_in": "r²SCAN", "starting_structure": "a calculated one, made by putting other elements into a structure from the Materials Project or the Crystallography Open Database and relaxing it with the learned potential PET-OMat"}, "ground_state": {"method": "r²SCAN", "program": "our DFT code", "energy_above_hull_meV_per_atom": 0, "magnetic_order": "none"}, "notes_on_the_results": {"notes": ["Charges from +1 to −1 were calculated, in a supercell of 48 atoms whose images lie 9.9 Å apart. There, at one mean-value k-point, away from Γ, VASP relaxed six defect structures with PBEsol, and then, with r²SCAN, the best at each charge that the defect held. A relaxation stops, often at its first step in the second functional, once it is predicted to gain under 4 meV more in the first or 8 meV in the second, and that gain is counted. One that runs out of steps may have up to 50 meV left. The size correction (after Kumagai and Oba) uses a static permittivity of 11.7 to 13.2 by axis, from our DFT code's perturbation theory with r²SCAN. That functional gives this crystal next to no gap, so the permittivity is a rough one, from a coarse k-mesh that avoids the points of high symmetry.", "VASP then ran HSE06 on two of the defect's structures and on the perfect cell, with the atoms held. Those are the states that were stable in r²SCAN or might become so, and the hybrid hasn't tested any other charge. The valence-band top is the perfect cell's highest level, moved by r²SCAN's step from its k-point to the true top, and the gap of 0.6 eV is HSE06's by our DFT code.", "As the Fermi level rises through the gap, the defect's charge goes from 0 to −1. (0/−1) is shallow: no deeper state of its hole was found, and a hydrogen-like model with a calculated band mass of 0.52 free-electron masses binds it by roughly 0.048 eV. No positive state was found to be stable in the gap.", "Counting from the valence-band top, the study from r²SCAN's energies, in the same gap, has (0/−1) shallow, about 0.048 eV from the valence-band top by a hydrogen-like model.", "At a charge of −1, it has 1 S at 2.18 Å and 3 P at 2.39 Å, where Ge had 1 S at 2.21 Å and 3 P at 2.38 Å.", "In HSE06 some of the charge is in a band at a charge of 0, so that state is left out.", "These further numbers aren't settled. A state at a charge of 0 isn't counted, since some of the charge is in a band. If it is counted, then by HSE06's own states, at 0 and −1, (0/−1) lies 0.08 eV above the valence-band top. The energy of so spread a hole depends on the cell. At its one k-point, the perfect crystal's highest filled level lies 0.26 eV below the valence-band top, and the hole gains up to 0.15 eV by exchange with itself.", "With so narrow a gap in r²SCAN the bands are far from parabolic, so the band mass is rough, and so is a shallow level's depth. Only the nearest neighbours are listed, so longer bonds may be left out."]}, "run_times": {"this_property": ["Our DFT code, r²SCAN single point, 2 runs (4 atoms): 5 s (108 k-points) and 19 s (2,916 k-points) on 4 vCPUs (AMD EPYC).", "Our DFT code, HSE06 single point with band energies, 2 runs (4 atoms, 196 k-points): 21 s (bands at 1 k-point) and 25 s (bands at 3 k-points) on 16 vCPUs (AMD EPYC).", "Our DFT code, HSE06 single point (4 atoms, 196 k-points): 13 s on 16 vCPUs (AMD EPYC).", "Our DFT code, r²SCAN single point with band energies (4 atoms, 256 k-points, bands at 4 k-points): 6 s on 4 vCPUs (AMD EPYC).", "Our DFT code, r²SCAN DFPT permittivity and Born charges with their ground state (4 atoms, 108 k-points): 81 s on 4 vCPUs (AMD EPYC).", "Our DFT code, r²SCAN DFPT Γ-point phonons with their ground state (4 atoms, 108 k-points): 3.5 min on 4 vCPUs (AMD EPYC).", "pydefect, finite-size charge corrections, 6 runs: 2 to 3 s each on 4 vCPUs, summing to 14 s.", "Its runs, timed or not, include those on the perfect crystal, and the semilocal search for the defect's structures."]}}